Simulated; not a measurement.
{"formula": "ScNb3Mn8", "space_group": "Cm", "property": "altermagnetism and spin splitting", "method": {"name": "r²SCAN", "program": "dft", "known_error": "Its classing of a given order agreed with a second analysis for all 137 antiferromagnets in our tests, so it is as sure as the calculated order and structure."}, "notes": ["The remaining notes are on the crystal's structure and ground state.", "A non-collinear magnetic order, of which none was calculated, may be lower.", "r²SCAN can give a metal moments that are too large, or that the real one lacks, and can choose the wrong order.", "r²SCAN's large moments on Mn made several metals' volumes over 5% too large in our tests."], "caution": "The crystal's structure or ground state is in some doubt; see the notes after the results.", "structure": {"cell": {"a": 8.691, "b": 5.146, "c": 8.105, "beta": 90.3}, "sites": [["Sc", "2a", 0, 0, 0], ["Nb", "2a", 0.0129, 0, 0.3701], ["Nb", "2a", 0.3193, 0, 0.8546], ["Nb", "2a", 0.3268, 0, 0.5047], ["Mn", "2a", 0.4895, 0, 0.1943], ["Mn", "2a", 0.6578, 0, 0.9335], ["Mn", "2a", 0.6698, 0, 0.4344], ["Mn", "2a", 0.8358, 0, 0.6851], ["Mn", "4b", 0.0756, 0.2474, 0.6797], ["Mn", "4b", 0.2523, 0.2467, 0.1826]], "relaxed_in": "r²SCAN", "starting_structure": "a calculated one from the Alexandria database"}, "values": {"is_altermagnet": false, "largest_spin_moment_within_a_sphere_μB": 3.15}, "ground_state": {"method": "r²SCAN", "program": "dft", "energy_above_hull_meV_per_atom": 7, "magnetic_order": "antiferromagnetic"}, "notes_on_the_results": {"notes": ["In the calculated order, spins are opposed in all of the Mn1–Mn6 pairs at 2.42 Å and in all of the Mn4–Mn5 pairs at 2.44 Å. An element's sites are numbered as they come in the structure. The real crystal's pattern can be another.", "It isn't an altermagnet, since a translation takes one spin's atoms to the other's, which makes the two spins' bands the same at every k-point. None of the orders that were searched is one.", "The remaining notes are on the crystal's structure and ground state.", "The crystal's relaxation began in space group P3m1 with 12 atoms in the primitive cell, and didn't keep that symmetry.", "Against the structure on which the magnetic orders were first compared, the lowest one's relaxation strains the crystal by up to 2.3% and shifts atoms by up to 0.16 Å."]}}